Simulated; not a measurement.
{"formula": "CeO2", "space_group": "Fm-3m", "property": "an insulator's band gap by Slater's half-occupation idea, a semilocal stand-in for GW", "method": {"name": "the DFT-1/2 method, starting from the crystal as relaxed in r²SCAN", "program": "VASP 6.6.1; Quantum ESPRESSO 7.5 for the free atoms' tabulated potentials", "run_in": "PBEsol-1/2", "in_general": "Ferreira, Marques and Teles's method (2008) adds to PBEsol the change in an atom's potential on losing half an electron, cut off to give the widest gap. It is self-consistent, without spin–orbit coupling. Against Tran and Blaha's measured gaps (2017), ours average 0.3 eV too wide for 32 semiconductors (at worst 1.0), and too narrow for five wide-gap oxides (0.5), seven wide-gap halides (1.0), and copper(I) oxide and halides (0.9). Quantum ESPRESSO's atomic code gives that change in the potential, and VASP the levels. Our own scripts trim the change, add it to the PAW data, choose the shells and radii, and find the band edges.", "caveats": ["Its base functional and its rule for d shells were kept here partly because the alternatives overshot measured gaps further, and this crystal may have been among those compared."]}, "structure": {"cell": {"a": 5.438}, "sites": [["Ce", "4a", 0, 0, 0], ["O", "8c", 0.25, 0.25, 0.25]], "relaxed_in": "r²SCAN", "starting_structure": "a measured one from the Crystallography Open Database"}, "values": {"band_gap_in_PBEsol-1/2_in_eV": 2.64, "excess_of_the_least_direct_gap_over_the_band_gap_in_PBEsol-1/2_in_eV": 0.09}, "notes_on_the_results": {"notes": ["Band gap in PBEsol-1/2, by VASP, on the structure that r²SCAN gave: 2.64 eV, indirect, from a point near k = (0.51, 0.51, 0) to X. The least direct gap is 2.73 eV, at a point near k = (0.52, 0.52, 0). Here k is in the reciprocal axes of the conventional cell.", "In plain PBEsol, the valence top's projection on the atoms' orbitals is 81% O p and 12% Ce f. Half an electron was taken from O 2p.", "The radius was scanned on a coarser k-mesh, where plain PBEsol gives a gap of 1.90 eV. With O 2p's potential cut off at 1.45, 1.70 and 1.98 Å, the gap is 2.58, 2.64 and 2.53 eV, so 1.65 Å was taken, at the peak of a curve through those.", "With the correction, the projection is 85% O p at the valence top, and 100% Ce f at the conduction bottom.", "Band gap in r²SCAN itself, by our DFT code in the ground state: 2.20 eV, indirect, from a point near k = (0.53, 0.53, 0) to L."]}, "run_times": {"this_calculation": ["VASP, PBEsol-1/2 ground state and band-edge search, with the coarser runs that choose the correction (3 atoms, 6×6×6 k-mesh): 73 s on 16 vCPUs (AMD EPYC)."]}}